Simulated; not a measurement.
{"formula": "BaSrNH", "space_group": "R3m", "property": "spin–orbit splittings at the band edges", "method": {"name": "r²SCAN with spin–orbit coupling", "program": "dft", "known_error": "In our tests on 11 semiconductors with no atom heavier than tellurium, r²SCAN's split-off energies were typically 5% under the measured ones (in Carrier and Wei, arXiv:cond-mat/0403409), while its gaps are usually too narrow, and its spin splittings have had only one test against measurement (Sakano et al., arXiv:1205.3005)."}, "notes": ["The bands, and so the gap, were made self-consistent with spin–orbit coupling, with no atom moved.", "Coordinates of k are in the reciprocal axes of the conventional cell.", "The remaining notes are on the crystal's structure and ground state.", "The gap in r²SCAN is typically 20 to 30% too narrow, by our tests."], "structure": {"cell": {"a": 3.883, "c": 20.001}, "sites": [["Ba", "3a", 0, 0, 0], ["Sr", "3a", 0, 0, 0.4771], ["N", "3a", 0, 0, 0.7404], ["H", "3a", 0, 0, 0.2254]], "relaxed_in": "r²SCAN", "starting_structure": "a calculated one, made by putting other elements into a structure from the Materials Project or the Crystallography Open Database and relaxing it with the learned potential PET-OMat"}, "values": {"r²SCAN_gap_without_the_coupling_eV": 1.94, "r²SCAN_gap_with_the_coupling_eV": 1.92, "valence_top_at": "near k = (0.24, 0.27, 1.49)", "conduction_bottom_at": "zone-boundary point k = (0, 0.5, 1)", "valence_spin_splitting_meV": 29, "conduction_spin_splitting_meV": 0, "conduction_spin_splitting_coefficient_α_eV_Å": "under 0.05"}, "ground_state": {"method": "r²SCAN", "program": "dft", "energy_above_hull_meV_per_atom": 9, "magnetic_order": "none"}, "notes_on_the_results": {"notes": ["Without the coupling, neither edge is a threefold level that lies clear of the other bands, so no split-off energy is given.", "Spins at the valence edge: the band's two branches lie 29 meV apart. The edge is a valley away from the k-points at which time reversal makes them meet, so it has no linear coefficient. Of such points the band comes nearest to the edge at the zone-boundary point k = (0.5, 0, 0.5), 81 meV lower, near which its branches part by 2αk, with α of 0.12 eV Å along [0 1 0] and next to nothing across it.", "Spins at the conduction edge: the band's two branches lie within 1 meV of each other. Near the zone-boundary point k = (0, 0.5, 1) they have no splitting that is linear in k, or one with a coefficient under 0.05 eV Å. The fit gives about 0.008, which is too small to be resolved here."]}, "run_times": {"this_property": ["r²SCAN+SOC single point with band energies (4 atoms, 108 k-points, with a search for the band edges over many further k-points): 8 s on 16 vCPUs (Intel Xeon)."]}}